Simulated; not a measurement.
{"formula": "Sr2MgAu4Ge3", "space_group": "P-4m2", "property": "relaxed structure and formation energy", "method": {"name": "r²SCAN", "program": "our DFT code", "known_error": "On alloys and other crystals with few anions or none in our tests, it missed measured formation enthalpies by 0.05 eV per atom and volumes by 1.5% on average. Its competing phases and elements may have used any of our builds. Put on one zero, their energies agreed within 0.13 meV per atom in nine of ten, but about one magnetic run in fifty ended in another state."}, "notes": ["A learned potential took the relaxation's first steps, and DFT finished it. No distortion of lower symmetry was looked for, except any that an order of spins or orbitals brings, so the crystal may be unstable against one.", "The values with spin–orbit coupling rest on a further run, with no atom moved. All the others leave it out. In our tests on six compounds, our DFT code and VASP differed by 0.01 eV per atom on average in the coupling's effect on the formation energy.", "The hull is built from a list of measured and predicted phases of these elements, in the same method. Most of those were relaxed by a learned potential and then loosely by DFT, which in a few left the potential's cell as it was.", "In our tests the cohesive energies of 22 transition metals missed by 0.4 eV per atom on average, and a compound carries its elements' errors in proportion.", "The states at the Fermi level are averaged over about 0.1 eV.", "A label such as Au1 counts that element's sites, in the structure's order.", "The formation energy is relative to fcc Sr (ferromagnetic in r²SCAN, unlike the real metal; the moments lower that metal by about 8 meV per Sr atom), hcp Mg, fcc Au and diamond Ge.", "Our list of phases has no other structure of this formula, so none was compared."], "values": {"formation_energy_eV_per_atom": -0.581, "energy_above_hull_meV_per_atom": 26, "cohesive_energy_eV_per_atom": 3.64, "band_gap_eV": 0.0, "states_at_fermi_level_per_eV_per_atom": 0.42, "unenhanced_sommerfeld_coefficient_mJ_per_K2_per_mol_of_atoms": 0.99, "density_g_per_cm3": 9.22, "volume_Å3_per_atom": 21.72, "magnetic_order": "none", "formation_energy_with_spin_orbit_eV_per_atom": -0.598, "band_gap_with_spin_orbit_eV": 0.0, "states_at_fermi_level_with_spin_orbit_per_eV_per_atom": 0.42, "dimensions_of_bonding": 3, "is_polar": false, "nearest_neighbours_Å": {"Au–Ge": 2.55, "Mg–Au": 2.68, "Sr–Ge": 3.36}, "neighbours": {"Sr": "6 Ge (4 at 3.36 and 2 at 3.63 Å), 8 Au (4 at 3.43 and 4 at 3.44 Å) and 2 Mg at 3.63 Å [1 more Ge at 4.04 Å]", "Mg": "4 Au at 2.68 Å, 4 Ge at 3.15 Å and 4 Sr at 3.63 Å [distorted cuboctahedron]", "Au1 and Au2": "4 Ge at 2.65 Å, 4 Au at 3.15 Å and 4 Sr at 3.43 Å", "Au3": "3 Ge (1 at 2.55 and 2 at 2.68 Å), 2 Mg at 2.68 Å and 4 Sr at 3.44 Å", "Ge1": "4 Au at 2.68 Å, 4 Mg at 3.15 Å and 4 Sr at 3.63 Å [distorted cuboctahedron]", "Ge2": "5 Au (1 at 2.55 and 4 at 2.65 Å) and 4 Sr at 3.36 Å"}, "lowest_mixture_of_other_formulas": [{"formula": "Sr3Au4Ge4", "space_group": "Immm", "share_of_atoms": 0.55, "formation_energy_eV_per_atom": -0.649, "structure_is_from": "OQMD"}, {"formula": "SrAu2Ge2", "space_group": "I4/mmm", "share_of_atoms": 0.25, "formation_energy_eV_per_atom": -0.514, "structure_is_from": "the Materials Project"}, {"formula": "MgAu", "space_group": "Pm-3m", "share_of_atoms": 0.2, "formation_energy_eV_per_atom": -0.61, "structure_is_from": "the Materials Project"}], "energy_above_that_mixture_meV_per_atom": 26}, "structure": {"cell": {"a": 4.456, "c": 10.938}, "sites": [["Sr", "2g", 0, 0.5, 0.2615], ["Mg", "1a", 0, 0, 0], ["Au", "1c", 0.5, 0.5, 0.5], ["Au", "1d", 0, 0, 0.5], ["Au", "2g", 0, 0.5, 0.8637], ["Ge", "1b", 0.5, 0.5, 0], ["Ge", "2g", 0, 0.5, 0.6307]], "relaxed_in": "r²SCAN", "before_relaxation": {"source": "a calculated one from the Alexandria database", "space_group": "P-4m2", "cell": {"a": 4.514, "c": 11.029}, "sites": [["Sr", "2g", 0, 0.5, 0.262], ["Mg", "1a", 0, 0, 0], ["Au", "1c", 0.5, 0.5, 0.5], ["Au", "1d", 0, 0, 0.5], ["Au", "2g", 0, 0.5, 0.8645], ["Ge", "1b", 0.5, 0.5, 0], ["Ge", "2g", 0, 0.5, 0.6309]]}}, "notes_on_the_results": {"notes": ["No lower state came from starting with parallel or opposed spins."]}, "run_times": {"relaxation_and_ground_state": ["The learned potential PET-MAD, first guess at the structure, which DFT may not use (10 atoms): 13 s on 4 vCPUs (AMD EPYC).", "Our DFT code, r²SCAN single point, 10 runs: from 13 s (10 atoms, 144 k-points, light settings) to 61 s (20 atoms, 72 k-points, spin-polarised, light settings) on 4 vCPUs (AMD EPYC), summing to 5.3 min.", "Our DFT code, r²SCAN single point (20 atoms, 72 k-points, spin-polarised, light settings): 26 s on 16 vCPUs (AMD EPYC).", "Our DFT code, r²SCAN relaxation (10 atoms, 196 k-points, 5 steps): 12 s on 16 vCPUs (AMD EPYC).", "Our DFT code, r²SCAN single point with band energies (10 atoms, 196 k-points, bands at 121 k-points): 21 s on 16 vCPUs (AMD EPYC).", "Our DFT code, r²SCAN single point with density of states (10 atoms, 147 k-points, 1,176-point k-mesh for the density of states): 18 s on 16 vCPUs (AMD EPYC).", "Our DFT code, r²SCAN+SOC single point with density of states (10 atoms, 147 k-points, 1,176-point k-mesh for the density of states): 50 s on 16 vCPUs (AMD EPYC).", "Together these used 56 vCPU-minutes."]}}